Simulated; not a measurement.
{"formula": "RbLi6TaO6", "space_group": "R-3m", "property": "elastic stiffness", "method": {"name": "r²SCAN, from the stresses under strains of about 1% with the atoms relaxed, at 0 K", "program": "dft", "known_error": "In our tests of r²SCAN on semiconductors and insulators without moments, the bulk modulus was typically 6% from the measured one (167 crystals), and the shear modulus 4%, mostly too high (57)."}, "notes": ["The constants are the independent ones, in Voigt's notation, with x along a and y in the plane of a and b.", "The first three moduli are a polycrystal's, as Hill's means of Reuss's and Voigt's bounds, and they give the sound speeds and the Debye temperature. The hydrostatic bulk modulus is a single crystal's, in the limit of zero pressure. The minimum conductivity is Cahill's estimate of what vibrations alone would carry in the same solid fully disordered, at high temperature, and isn't the crystal's.", "An elastically stable crystal can still have unstable vibrations.", "The values leave out spin–orbit coupling.", "The remaining notes are on the crystal's structure and ground state.", "In a wide-gap oxide of Ti, V, Nb, Ta, Mo or W, the gap in r²SCAN is typically 0 to 15% below the measured edge of absorption, by our tests."], "values": {"bulk_modulus_GPa": 102, "shear_modulus_GPa": 63.4, "young_modulus_GPa": 158, "poisson_ratio": 0.24, "elastically_stable": true, "elastic_constants_GPa": {"C11": 186, "C12": 70.1, "C13": 44.7, "C33": 228, "C44": 63.7, "C14": 16.9}, "density_g_per_cm3": 4.73, "hydrostatic_bulk_modulus_GPa": 102, "bulk_modulus_bounds_GPa": [102, 102], "shear_modulus_bounds_GPa": [60.4, 66.4], "universal_anisotropy_index": 0.49, "bulk_over_shear_modulus": 1.61, "young_moduli_along_x_y_z_GPa": [148, 148, 212], "linear_compressibilities_along_x_y_z_per_TPa": [3.37, 3.37, 3.07], "longitudinal_sound_speed_km_per_s": 6.28, "transverse_sound_speed_km_per_s": 3.66, "mean_sound_speed_km_per_s": 4.06, "debye_temperature_K": 559, "minimum_lattice_thermal_conductivity_W_per_m_K": 1.6}, "structure": {"cell": {"a": 8.238, "c": 7.244}, "sites": [["Rb", "3a", 0, 0, 0], ["Li", "18g", 0.3433, 0, 0.5], ["Ta", "3b", 0, 0, 0.5], ["O", "18h", 0.1183, 0.8817, 0.652]], "relaxed_in": "r²SCAN", "starting_structure": "a calculated one, made by putting other elements into a structure from the Materials Project or the Crystallography Open Database and relaxing it with the learned potential PET-OMat"}, "ground_state": {"method": "r²SCAN", "program": "dft", "energy_above_hull_meV_per_atom": 0, "magnetic_order": "none"}, "run_times": {"this_property": ["r²SCAN relaxation in a fixed cell for the elastic constants, 4 runs (14 atoms, 144 k-points): from 9 s to 17 s (both of those: 4 steps) on 16 vCPUs (Intel Xeon), summing to 51 s."]}}